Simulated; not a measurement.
{"formula": "C20H10F6", "space_group": "C2/c", "property": "band gap", "method": {"name": "HSE06, without phonons or spin–orbit coupling, but for the values that name the coupling", "program": "dft", "known_error": ""}, "notes": ["Coordinates of k are in the reciprocal axes of the conventional cell."], "structure": {"cell": {"a": 15.587, "b": 11.999, "c": 8.827, "beta": 118.56}, "sites": [["C", "4e", 0, 0.1027, 0.25], ["C", "4e", 0, 0.3332, 0.25], ["C", "8f", 0.039, 0.1603, 0.1612], ["C", "8f", 0.0388, 0.2758, 0.1605], ["C", "8f", 0.1373, 0.2278, 0.7865], ["C", "8f", 0.139, 0.3449, 0.7679], ["C", "8f", 0.1721, 0.1587, 0.705], ["C", "8f", 0.1756, 0.3907, 0.6686], ["C", "8f", 0.2118, 0.2026, 0.6022], ["C", "8f", 0.214, 0.3219, 0.584], ["C", "8f", 0.2477, 0.1341, 0.5174], ["H", "8f", 0.1076, 0.1933, 0.865], ["H", "8f", 0.1098, 0.3981, 0.8315], ["H", "8f", 0.1691, 0.069, 0.7163], ["H", "8f", 0.175, 0.4803, 0.6515], ["H", "8f", 0.2458, 0.0441, 0.531], ["F", "4e", 0, -0.0082, 0.25], ["F", "4e", 0, 0.4441, 0.25], ["F", "8f", 0.0772, 0.1045, 0.0773], ["F", "8f", 0.0759, 0.3312, 0.0746]], "relaxed_in": "r²SCAN+rVV10", "starting_structure": "a measured one from the Crystallography Open Database"}, "values": {"band_gap_eV": 2.92, "gap_type": "indirect", "valence_top_at": "Γ", "conduction_bottom_at": "zone-boundary point k = (0.5, 0.5, −0.5)", "least_direct_gap_eV": 2.96, "least_direct_gap_at": "Γ", "band_gap_with_spin_orbit_eV": 2.92}, "ground_state": {"method": "r²SCAN+rVV10", "program": "dft", "energy_above_hull_meV_per_atom": 294, "band_gap_eV": 2.33, "magnetic_order": "none"}, "notes_on_the_results": {"notes": ["Spin–orbit coupling doesn't change the gap in r²SCAN on this structure, and so is taken not to change HSE06's.", "The remaining notes are on the crystal's structure and ground state.", "Its volume ends 6% smaller than in the measured structure from which it began. The calculation leaves out thermal and zero-point expansion."]}, "run_times": {"this_property": ["HSE06 single point with band energies (72 atoms, 18 k-points, bands at 4 k-points): 53 s on 32 vCPUs (Intel Xeon).", "r²SCAN single point, 2 runs (72 atoms): 6 s (18 k-points) and 28 s (72 k-points) on 16 vCPUs.", "r²SCAN single point with band energies, 2 runs (72 atoms, 18 k-points): 29 s (bands at 27 k-points) and 42 s (bands at 59 k-points) on 16 vCPUs (Intel Xeon).", "r²SCAN+SOC single point with band energies (72 atoms, 18 k-points, with a search for the band edges over many further k-points): 48 s on 16 vCPUs (Intel Xeon).", "Together these used 69 vCPU-minutes.", "Of these, the runs added for a study of the band edges with spin–orbit coupling (methods run: r²SCAN, r²SCAN+SOC) used 41 vCPU-minutes.", "A calculation may also rest on runs that weren't added for it."]}}